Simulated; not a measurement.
{"material": "Sb(0001) on Li₃PO₄(010) (lithiophosphate structure)", "family": "metal films on oxides and halides", "design": {"metal": "Sb(0001)", "substrate": "Li3PO4(010)"}, "interface": "Sb(0001) on Li₃PO₄(010) (lithiophosphate structure)", "metal_structure": "α-arsenic", "model": "A clean film on a clean face, at 0 K. It is strained to a common cell with at least six of its atoms to a layer, and never to a smaller one or a multiple of that, even where the two lattices match, so it usually meets the face at many different sites. The work of adhesion is the work to part them, or twice the metal's surface energy if that is less. The contact angle follows from it by the Young–Dupré equation.", "method": "r²SCAN+rVV10 with PAW, in the DFT code. The learned potential PET-MAD searched for the face's reconstruction and the film's placing, and DFT relaxed the lowest that it found, with the ceramic's lower half held and the film's outer layers rigid. There is no dipole correction. Each material's crystal, the ceramic's surface energy and the metal's were calculated once beforehand, and aren't among this design's timed runs. The crystals are from the DFT code, and a surface energy whose method isn't given above is from the DFT code.", "check_against_measurements": {"summary": "The work of adhesion was compared with published wetting, mostly read at second hand (Harding 1970, Ogino 1973, Li 1992, Gladkikh 2015, and others). Nearly all is of liquid drops, whose works were divided by 0.78, the median ratio of the liquids' measured tensions to the calculated surface energies. On 46 pairs, changes were 0.73 J/m² off, against 0.84 for predicting none, but changes of substrate alone were no better than predicting none, and Fe, Co and Ni on silica came out about 1 J/m² too low. So the least change is supported only for a change of metal. A single contact angle, fitted to all pairs, does better, at 0.60. Pairs that reacted in the laboratory were left out, though some are allowed here, such as Ti on MgO. The angle was not scored, and the height and the barrier are unchecked. Three pairs that were found later, on Y₂O₃ and BaTiO₃, were missed by 0.4 to 0.6 J/m², and leave those figures nearly as they are. Only 16 of the listed crystals were compared, so the rest are unchecked, as are films of Sb, Bi and compounds.", "properties": {"work of adhesion": {"bar": "missed, with an error in a change of 0.73 J/m² where at most 0.45 was allowed, and 73% of signs right where 80% were needed", "least_change_taken_as_resolved": "0.8 J/m²"}}, "failed": {"a work of adhesion's change between two substrates": "an error in a change of 0.68 J/m², against a bar of 0.45 and 0.60 for predicting no change"}}, "work_of_adhesion_J_per_m2": 0.25, "work_to_part_J_per_m2": 0.25, "work_to_part_before_sides_relax_J_per_m2": 0.26, "work_to_part_by_PET_MAD_J_per_m2": 0.12, "given_back_as_sides_relax_J_per_m2": {"film": 0.0, "ceramic": 0.0}, "contact_angle_degrees": 100, "metal_surface_energy_J_per_m2": 0.3, "ceramic_surface_energy_mean_of_both_faces_J_per_m2": 0.69, "first_layer_above_highest_ceramic_atom_angstrom": 2.99, "first_layer_to_nearest_ceramic_atom": {"Sb–Li": {"least_angstrom": 3.01, "mean_angstrom": 3.42, "film_atoms": 7, "film_atoms_near_the_least": 4, "near_means_within_angstrom": 0.35}, "Sb–O": {"least_angstrom": 3.19, "mean_angstrom": 3.45, "film_atoms": 7, "film_atoms_near_the_least": 5, "near_means_within_angstrom": 0.35}, "Sb–P": {"least_angstrom": 3.79, "mean_angstrom": 4.31, "film_atoms": 7, "film_atoms_near_the_least": 2, "near_means_within_angstrom": 0.35}}, "in_the_top_angstrom_of_a_cell_of_the_bare_face": "3 O, 3 Li and 1 P", "area_angstrom2": 116.6, "film_principal_strains": [0.036, -0.0086], "angle_as_laid_between_film_shortest_in_plane_bond_and_face_shortest_repeat_degrees": 22.7, "k_mesh": [4, 2, 1], "electron_barrier_with_HSE06_edges_eV": 4.9, "ceramic_HSE06_gap_on_its_mesh_eV": 8.09, "barrier_range_over_the_middle_atoms_eV": 0.18, "barrier_definition": "The bulk's HSE06 conduction edge, lined up on the electrostatic potential at the slab's middle atoms, less the slab's r²SCAN+rVV10 Fermi level. The range is the span of those atoms' line-ups. That span is between single sites of a thin, relaxed slab, and isn't the mean's error. In 173 test designs the innermost atoms alone moved the mean by at most about 0.25 eV.", "crystals": ["Li₃PO₄ is indexed in Pmn21, with a = 6.056 Å, b = 5.193 Å, c = 4.814 Å, as DFT relaxed it. It started from the Crystallography Open Database's entry 9012500, which PET-MAD relaxed first.", "Sb is indexed in R-3m, with a = 4.328 Å, c = 11.344 Å, as DFT relaxed it. It started from the Crystallography Open Database's entry 9009655, which PET-MAD relaxed first."], "structure_relaxed_by_PET_MAD": {"cell_angstrom": [[4.814, 6.056, 0.0], [-9.628, 12.112, 0.0], [0.0, 0.0, 31.795]], "elements": ["Li", "Li", "Li", "Li", "Li", "Li", "Li", "Li", "O", "O", "O", "O", "O", "O", "O", "O", "O", "O", "O", "O", "P", "P", "P", "P", "Li", "Li", "Li", "Li", "O", "O", "O", "O", "O", "O", "O", "O", "Li", "Li", "Li", "Li", "P", "P", "P", "P", "O", "O", "O", "O", "O", "O", "O", "O", "O", "O", "O", "O", "Li", "Li", "Li", "Li", "Li", "Li", "Li", "Li", "Li", "Li", "Li", "Li", "Li", "Li", "Li", "Li", "O", "O", "O", "O", "O", "O", "O", "O", "O", "O", "O", "O", "P", "P", "P", "P", "Li", "Li", "Li", "Li", "O", "O", "O", "O", "O", "O", "O", "O", "Li", "Li", "Li", "Li", "P", "P", "P", "P", "O", "O", "O", "O", "O", "O", "O", "O", "O", "O", "O", "O", "Li", "Li", "Li", "Li", "Li", "Li", "Li", "Li", "Sb", "Sb", "Sb", "Sb", "Sb", "Sb", "Sb", "Sb", "Sb", "Sb", "Sb", "Sb", "Sb", "Sb", "Sb", "Sb", "Sb", "Sb", "Sb", "Sb", "Sb", "Sb", "Sb", "Sb", "Sb", "Sb", "Sb", "Sb", "Sb", "Sb", "Sb", "Sb", "Sb", "Sb", "Sb", "Sb", "Sb", "Sb", "Sb", "Sb", "Sb", "Sb"], "positions_angstrom": [[-4.736, 7.551, 5.554], [-4.736, 13.607, 5.554], [0.079, 1.494, 5.554], [0.079, 7.551, 5.554], [-4.736, 10.615, 5.559], [-4.736, 16.672, 5.559], [0.078, 4.559, 5.559], [0.078, 10.615, 5.559], [-2.878, 7.336, 5.5], [-2.878, 13.392, 5.5], [-7.692, 13.392, 5.5], [1.936, 7.336, 5.5], [-2.877, 10.831, 5.501], [-7.691, 10.831, 5.501], [1.937, 4.775, 5.501], [-2.877, 4.775, 5.501], [-0.82, 6.057, 6.161], [-0.82, 12.113, 6.161], [-5.634, 12.113, 6.161], [3.994, 6.057, 6.161], [-2.374, 6.056, 6.186], [-2.374, 12.112, 6.186], [-7.188, 12.112, 6.186], [2.44, 6.056, 6.186], [-2.407, 9.084, 6.254], [-2.407, 15.14, 6.254], [2.407, 3.028, 6.254], [2.407, 9.084, 6.254], [-0.439, 9.084, 6.551], [-5.253, 9.084, 6.551], [-5.253, 15.14, 6.551], [-0.439, 3.028, 6.551], [-2.839, 6.055, 7.674], [-2.839, 12.112, 7.674], [-7.653, 12.112, 7.674], [1.975, 6.055, 7.674], [-4.811, 6.056, 7.948], [-4.811, 12.112, 7.948], [-9.625, 12.112, 7.948], [0.003, 6.056, 7.948], [-4.763, 9.084, 8.024], [-4.763, 15.14, 8.024], [0.051, 3.028, 8.024], [0.051, 9.084, 8.024], [-3.226, 9.085, 8.049], [-3.226, 15.141, 8.049], [1.588, 3.029, 8.049], [1.588, 9.085, 8.049], [-0.468, 7.818, 8.741], [-5.282, 7.818, 8.741], [-5.282, 13.874, 8.741], [-0.468, 1.761, 8.741], [-0.468, 10.351, 8.741], [-5.282, 10.351, 8.741], [-5.282, 16.407, 8.741], [-0.468, 4.295, 8.741], [-2.399, 7.553, 8.813], [-2.399, 13.609, 8.813], [-7.213, 13.609, 8.813], [2.415, 7.553, 8.813], [-2.399, 10.615, 8.813], [-7.213, 10.615, 8.813], [2.415, 4.559, 8.813], [-2.399, 4.559, 8.813], [-4.809, 7.59, 10.622], [-4.814, 13.652, 10.624], [0.006, 1.536, 10.624], [0.008, 7.588, 10.615], [-4.815, 10.578, 10.628], [-4.81, 16.635, 10.626], [0.009, 4.521, 10.624], [0.003, 10.586, 10.617], [-2.877, 7.328, 10.687], [-2.88, 13.383, 10.689], [-7.69, 13.382, 10.684], [1.941, 7.322, 10.684], [-2.878, 10.848, 10.692], [-7.687, 10.845, 10.69], [1.942, 4.788, 10.688], [-2.877, 4.794, 10.686], [-0.82, 6.057, 11.378], [-0.824, 12.118, 11.387], [-5.636, 12.117, 11.387], [3.997, 6.059, 11.384], [-2.358, 6.06, 11.403], [-2.362, 12.117, 11.408], [-7.174, 12.116, 11.406], [2.459, 6.056, 11.406], [-2.419, 9.086, 11.483], [-2.416, 15.139, 11.493], [2.398, 3.03, 11.499], [2.414, 9.085, 11.472], [-0.436, 9.089, 11.729], [-5.247, 9.075, 11.761], [-5.252, 15.145, 11.762], [-0.429, 3.03, 11.762], [-2.849, 6.064, 12.878], [-2.854, 12.116, 12.882], [-7.672, 12.118, 12.877], [1.967, 6.056, 12.878], [-4.816, 6.064, 13.191], [-4.829, 12.124, 13.191], [-9.636, 12.116, 13.194], [0.002, 6.05, 13.177], [-4.797, 9.087, 13.252], [-4.796, 15.142, 13.251], [0.027, 3.032, 13.252], [0.034, 9.084, 13.213], [-3.243, 9.089, 13.294], [-3.242, 15.136, 13.285], [1.58, 3.033, 13.291], [1.587, 9.09, 13.244], [-0.468, 7.801, 13.893], [-5.308, 7.815, 13.951], [-5.316, 13.864, 13.934], [-0.486, 1.754, 13.938], [-0.48, 10.357, 13.907], [-5.319, 10.371, 13.921], [-5.297, 16.421, 13.94], [-0.488, 4.311, 13.933], [-2.322, 7.587, 13.892], [-2.348, 13.639, 13.905], [-7.176, 13.632, 13.925], [2.469, 7.588, 13.89], [-2.329, 10.588, 13.876], [-7.178, 10.597, 13.891], [2.468, 4.54, 13.927], [-2.343, 4.53, 13.886], [-3.915, 14.139, 17.11], [-3.225, 18.472, 17.138], [-6.718, 21.073, 17.166], [-10.156, 23.669, 17.204], [-2.577, 22.807, 17.157], [-6.054, 25.383, 17.213], [0.198, 15.859, 17.142], [-4.844, 16.477, 18.58], [-4.179, 20.8, 18.593], [-7.638, 23.384, 18.684], [-1.423, 13.905, 18.657], [-8.315, 19.076, 18.638], [-6.939, 27.727, 18.68], [-0.711, 18.213, 18.607], [-3.026, 11.949, 21.004], [-2.338, 16.275, 21.004], [-5.776, 18.87, 21.004], [-9.215, 21.466, 21.004], [-1.65, 20.601, 21.004], [-5.089, 23.196, 21.004], [-8.527, 25.792, 21.004], [-3.942, 14.256, 22.514], [-3.255, 18.582, 22.514], [-6.693, 21.178, 22.514], [-10.132, 23.773, 22.514], [-2.567, 22.908, 22.514], [-6.006, 25.503, 22.514], [0.184, 15.987, 22.514], [-4.86, 16.564, 24.785], [-4.172, 20.889, 24.785], [-7.61, 23.485, 24.785], [-1.421, 13.968, 24.785], [-8.298, 19.159, 24.785], [-6.923, 27.81, 24.785], [-0.733, 18.294, 24.785], [-3.026, 11.949, 26.295], [-2.338, 16.275, 26.295], [-5.776, 18.87, 26.295], [-9.215, 21.466, 26.295], [-1.65, 20.601, 26.295], [-5.089, 23.196, 26.295], [-8.527, 25.792, 26.295]]}, "structure_relaxed_by_DFT": {"cell_angstrom": [[4.814, 6.056, 0.0], [-9.628, 12.112, 0.0], [0.0, 0.0, 31.795]], "elements": ["Li", "Li", "Li", "Li", "Li", "Li", "Li", "Li", "O", "O", "O", "O", "O", "O", "O", "O", "O", "O", "O", "O", "P", "P", "P", "P", "Li", "Li", "Li", "Li", "O", "O", "O", "O", "O", "O", "O", "O", "Li", "Li", "Li", "Li", "P", "P", "P", "P", "O", "O", "O", "O", "O", "O", "O", "O", "O", "O", "O", "O", "Li", "Li", "Li", "Li", "Li", "Li", "Li", "Li", "Li", "Li", "Li", "Li", "Li", "Li", "Li", "Li", "O", "O", "O", "O", "O", "O", "O", "O", "O", "O", "O", "O", "P", "P", "P", "P", "Li", "Li", "Li", "Li", "O", "O", "O", "O", "O", "O", "O", "O", "Li", "Li", "Li", "Li", "P", "P", "P", "P", "O", "O", "O", "O", "O", "O", "O", "O", "O", "O", "O", "O", "Li", "Li", "Li", "Li", "Li", "Li", "Li", "Li", "Sb", "Sb", "Sb", "Sb", "Sb", "Sb", "Sb", "Sb", "Sb", "Sb", "Sb", "Sb", "Sb", "Sb", "Sb", "Sb", "Sb", "Sb", "Sb", "Sb", "Sb", "Sb", "Sb", "Sb", "Sb", "Sb", "Sb", "Sb", "Sb", "Sb", "Sb", "Sb", "Sb", "Sb", "Sb", "Sb", "Sb", "Sb", "Sb", "Sb", "Sb", "Sb"], "positions_angstrom": [[-4.736, 7.551, 5.554], [-4.736, 13.607, 5.554], [0.079, 1.494, 5.554], [0.079, 7.551, 5.554], [-4.736, 10.615, 5.559], [-4.736, 16.672, 5.559], [0.078, 4.559, 5.559], [0.078, 10.615, 5.559], [-2.878, 7.336, 5.5], [-2.878, 13.392, 5.5], [-7.692, 13.392, 5.5], [1.936, 7.336, 5.5], [-2.877, 10.831, 5.501], [-7.691, 10.831, 5.501], [1.937, 4.775, 5.501], [-2.877, 4.775, 5.501], [-0.82, 6.057, 6.161], [-0.82, 12.113, 6.161], [-5.634, 12.113, 6.161], [3.994, 6.057, 6.161], [-2.374, 6.056, 6.186], [-2.374, 12.112, 6.186], [-7.188, 12.112, 6.186], [2.44, 6.056, 6.186], [-2.407, 9.084, 6.254], [-2.407, 15.14, 6.254], [2.407, 3.028, 6.254], [2.407, 9.084, 6.254], [-0.439, 9.084, 6.551], [-5.253, 9.084, 6.551], [-5.253, 15.14, 6.551], [-0.439, 3.028, 6.551], [-2.839, 6.055, 7.674], [-2.839, 12.112, 7.674], [-7.653, 12.112, 7.674], [1.975, 6.055, 7.674], [-4.811, 6.056, 7.948], [-4.811, 12.112, 7.948], [-9.625, 12.112, 7.948], [0.003, 6.056, 7.948], [-4.763, 9.084, 8.024], [-4.763, 15.14, 8.024], [0.051, 3.028, 8.024], [0.051, 9.084, 8.024], [-3.226, 9.085, 8.049], [-3.226, 15.141, 8.049], [1.588, 3.029, 8.049], [1.588, 9.085, 8.049], [-0.468, 7.818, 8.741], [-5.282, 7.818, 8.741], [-5.282, 13.874, 8.741], [-0.468, 1.761, 8.741], [-0.468, 10.351, 8.741], [-5.282, 10.351, 8.741], [-5.282, 16.407, 8.741], [-0.468, 4.295, 8.741], [-2.399, 7.553, 8.813], [-2.399, 13.609, 8.813], [-7.213, 13.609, 8.813], [2.415, 7.553, 8.813], [-2.399, 10.615, 8.813], [-7.213, 10.615, 8.813], [2.415, 4.559, 8.813], [-2.399, 4.559, 8.813], [-4.805, 7.585, 10.609], [-4.811, 13.65, 10.611], [0.008, 1.536, 10.616], [0.01, 7.585, 10.606], [-4.81, 10.577, 10.611], [-4.808, 16.634, 10.612], [0.011, 4.52, 10.615], [0.008, 10.586, 10.605], [-2.874, 7.326, 10.687], [-2.88, 13.38, 10.686], [-7.693, 13.379, 10.674], [1.941, 7.321, 10.679], [-2.879, 10.847, 10.688], [-7.691, 10.842, 10.677], [1.94, 4.787, 10.683], [-2.877, 4.793, 10.682], [-0.816, 6.053, 11.372], [-0.821, 12.115, 11.378], [-5.636, 12.113, 11.363], [4.0, 6.056, 11.372], [-2.355, 6.057, 11.4], [-2.361, 12.115, 11.404], [-7.176, 12.112, 11.39], [2.46, 6.055, 11.397], [-2.411, 9.087, 11.466], [-2.409, 15.139, 11.47], [2.403, 3.024, 11.475], [2.422, 9.085, 11.452], [-0.435, 9.089, 11.709], [-5.246, 9.072, 11.732], [-5.257, 15.142, 11.738], [-0.431, 3.03, 11.749], [-2.846, 6.06, 12.875], [-2.852, 12.114, 12.879], [-7.672, 12.114, 12.86], [1.97, 6.055, 12.87], [-4.818, 6.064, 13.17], [-4.834, 12.118, 13.152], [-9.635, 12.113, 13.174], [0.008, 6.043, 13.164], [-4.799, 9.087, 13.221], [-4.795, 15.139, 13.223], [0.031, 3.027, 13.237], [0.042, 9.083, 13.189], [-3.244, 9.093, 13.271], [-3.24, 15.129, 13.253], [1.584, 3.023, 13.264], [1.595, 9.092, 13.218], [-0.459, 7.8, 13.87], [-5.31, 7.818, 13.926], [-5.322, 13.863, 13.908], [-0.485, 1.748, 13.922], [-0.477, 10.351, 13.89], [-5.333, 10.372, 13.883], [-5.289, 16.418, 13.918], [-0.48, 4.305, 13.928], [-2.33, 7.589, 13.882], [-2.356, 13.639, 13.91], [-7.183, 13.621, 13.91], [2.464, 7.586, 13.884], [-2.334, 10.586, 13.88], [-7.199, 10.597, 13.889], [2.473, 4.53, 13.892], [-2.341, 4.527, 13.887], [-3.875, 14.137, 16.896], [-3.218, 18.478, 16.862], [-6.734, 21.095, 16.902], [-10.156, 23.7, 16.963], [-2.577, 22.831, 16.894], [-6.065, 25.394, 16.96], [0.215, 15.859, 16.937], [-4.845, 16.487, 18.334], [-4.183, 20.809, 18.332], [-7.64, 23.394, 18.459], [-1.411, 13.905, 18.478], [-8.321, 19.085, 18.398], [-6.919, 27.74, 18.468], [-0.709, 18.219, 18.38], [-3.019, 11.952, 20.69], [-2.331, 16.277, 20.69], [-5.77, 18.873, 20.69], [-9.208, 21.468, 20.69], [-1.643, 20.603, 20.69], [-5.082, 23.198, 20.69], [-8.521, 25.794, 20.69], [-3.936, 14.259, 22.2], [-3.248, 18.584, 22.2], [-6.687, 21.18, 22.2], [-10.125, 23.775, 22.2], [-2.56, 22.91, 22.2], [-5.999, 25.506, 22.2], [0.191, 15.989, 22.2], [-4.853, 16.566, 24.471], [-4.165, 20.892, 24.471], [-7.604, 23.487, 24.471], [-1.414, 13.97, 24.471], [-8.291, 19.161, 24.471], [-6.916, 27.813, 24.471], [-0.726, 18.296, 24.471], [-3.019, 11.952, 25.981], [-2.331, 16.277, 25.981], [-5.77, 18.873, 25.981], [-9.208, 21.468, 25.981], [-1.643, 20.603, 25.981], [-5.082, 23.198, 25.981], [-8.521, 25.794, 25.981]]}, "run_times": ["search of a film's placings with PET-MAD (170 atoms): 85 s on 16 vCPUs (Intel Xeon).", "r²SCAN+rVV10 relaxation of a slab, 5 runs (42 to 170 atoms): 37 to 326 s each on 16 vCPUs (AMD EPYC, Intel Xeon).", "r²SCAN+rVV10 relaxation of a joined cell (170 atoms): 753 s on 16 vCPUs (Intel Xeon).", "r²SCAN+rVV10 relaxation of a bare slab, 2 runs (128 atoms): 130 to 269 s each on 16 vCPUs (Intel Xeon).", "r²SCAN+rVV10 relaxation of a bare film in the DFT code, 2 runs (42 atoms): 50 to 91 s each on 16 vCPUs (AMD EPYC).", "r²SCAN+rVV10 single point of a crystal (16 atoms): 8 s on 16 vCPUs (AMD EPYC).", "HSE06 single point of a crystal (16 atoms): 25 s on 16 vCPUs (AMD EPYC).", "r²SCAN+rVV10 single point of a joined cell (170 atoms): 108 s on 16 vCPUs (AMD EPYC)."]}